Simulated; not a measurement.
{"formula": "Ba3SnO4", "space_group": "Pmn2_1", "property": "point defect", "of": {"defect": "O vacancy", "site": ["O", "4b", 0.2491, 0.2394, 0.022]}, "method": {"name": "r²SCAN supercell at one k-point, searched from several starting structures in PBEsol, corrected for its size, and set against HSE06's band edges", "program": "VASP 6.6.1, with our DFT code for the band edges and the permittivity, and pydefect 0.10.1 for the correction", "known_error": "Seven anion vacancies' levels were 0.6 eV from measured ones on average; formation energies were 0.5 eV off for Schottky and Frenkel pairs, nearly all in halides, and a like calculation of neutral oxygen vacancies was 0.8 eV off."}, "notes": ["The remaining notes are on the crystal's structure and ground state.", "The gap in r²SCAN is typically 20 to 30% too narrow, by our tests."], "caution": "Some of these results are doubtful; see the notes after them.", "values": {"stable_charges": null, "transition_levels": null, "formation_energy_with_fermi_level_at_valence_band_top_eV": null, "formation_energy_with_fermi_level_in_mid_gap_eV": null}, "structure": {"cell": {"a": 10.451, "b": 5.561, "c": 5.574}, "sites": [["Ba", "2a", 0, 0.2431, 0], ["Ba", "4b", 0.2506, 0.7486, 0.0081], ["Sn", "2a", 0, 0.7514, 0.5087], ["O", "2a", 0, 0.1163, 0.4806], ["O", "2a", 0, 0.7357, 0.8742], ["O", "4b", 0.2491, 0.2394, 0.022]], "relaxed_in": "r²SCAN", "starting_structure": "a calculated one from the Alexandria database"}, "ground_state": {"method": "r²SCAN", "program": "our DFT code", "energy_above_hull_meV_per_atom": 74, "magnetic_order": "none"}, "notes_on_the_results": {"notes": ["By its imaginary polar vibration the perfect crystal would distort at 0 K, and these numbers are for the undistorted form.", "Charges from +2 to −2 were calculated, in a supercell of 64 atoms whose images lie 11.1 Å apart. There, at one mean-value k-point, away from Γ, VASP relaxed 13 defect structures with PBEsol, and then, with r²SCAN, the best at each charge that the defect held. A relaxation stops, often at its first step in the second functional, once it is predicted to gain under 4 meV more in the first or 8 meV in the second, and that gain is counted. One that runs out of steps may have up to 50 meV left. The size correction (after Kumagai and Oba) uses a static permittivity taken as 26 to over 200 by axis. In our DFT code's perturbation theory with r²SCAN a polar vibration is imaginary, at 136i cm⁻¹, so the crystal has no static permittivity of its own, and that vibration is taken as real and very soft. Of three sites it is on the one that is lowest at a charge of +2, by 0.17 and 0.35 eV in PBEsol. Its other charges were started only there, and on another site its levels may differ.", "The band edges are HSE06's, by our DFT code, 2.9 eV apart. Aligned by the mean electrostatic potential, HSE06's valence-band top lies 0.37 eV below r²SCAN's, and its conduction-band bottom 0.29 eV above r²SCAN's, whose gap is 2.23 eV with the supercell's settings. These values leave out spin–orbit coupling, which hardly changes the ground state's gap. Unless it is said below, a deep level stays put while those edges move, so its depth changes by that edge's shift.", "The defect's levels aren't settled, since the perfect crystal itself gains by the distortion that the defect sets off.", "What follows is what came out all the same, and none of it is settled. Started from the distortion around one of the defect's states, the perfect supercell falls by 0.16 eV in PBEsol, and each state's energy may hold a gain of that kind. As the Fermi level rises through the gap, the defect's charge goes from +2 to +1, then 0. (+2/+1) lies 1.52 eV above the valence-band top and 1.38 eV below the conduction-band bottom. (+1/0) lies 1.76 eV above the valence-band top and 1.13 eV below the conduction-band bottom.", "At a charge of +2, its 5 nearest Ba (at first 2.61 to 2.87 Å away) move by up to 0.3 Å outwards, and its nearest Sn (at first 2.62 Å away) moves about 0.15 Å inwards. At a charge of +1, with one unpaired electron and 81% of the atoms' spin on five Ba, one Sn and one O, its 5 nearest Ba (at first 2.61 to 2.87 Å away) move about 0.15 Å outwards, and its nearest Sn (at first 2.62 Å away) moves about 0.05 Å inwards. At a charge of 0, its 5 nearest Ba (at first 2.61 to 2.87 Å away) move by up to 0.2 Å outwards and 0.1 Å inwards, and its nearest Sn (at first 2.62 Å away) moves about 0.7 Å inwards.", "Formation energy, not settled: 1.29 eV with the Fermi level in mid-gap (−1.61 eV at the valence-band top and 1.67 eV at the conduction-band bottom), under the conditions of growth that favour the defect most, with a chemical potential, counted from the element at 0 K, of −3.58 eV for O, in equilibrium with solid BaO from the Materials Project, solid BaSn₂ from the Materials Project and solid Ba₂SnO₄ from the Materials Project. Where the energy is below zero, the defect would form until it had moved the Fermi level. These energies put the crystal 74 meV per atom above its competing phases of other formulas, so it is taken as level with them, which narrows the chemical potentials' range or fixes them.", "At a charge of +1 the defect can capture a hole from the valence-band top, which frees 1.52 eV. Its luminescence isn't settled, since its levels aren't, so these numbers are only for information. The atoms then move, by 3.2 amu^½ Å in mass-weighted distance, and give 0.60 eV to phonons, so the emission peaks at 0.92 eV. Of that relaxation, 0.31 eV is the correction for the cell's size, mostly for the ions' polarisation beyond it. The motion and its forces are only those within the cell. By the forces that set off that motion, the phonons' mean energy is 37 meV, and so the Huang–Rhys factor is 16. That makes the band 0.35 eV wide at half its height in the cold, and 0.45 eV at 300 K. The two states' parabolas cross 0.36 eV up, which is the classical barrier to capture without light. Any error in HSE06's gap passes into these energies.", "The remaining notes are on the crystal's structure and ground state.", "The crystal's relaxation moved far from the starting structure."]}, "run_times": {"this_property": ["Our DFT code, r²SCAN single point (16 atoms, 36 k-points): 12 s on 4 vCPUs (AMD EPYC).", "Our DFT code, HSE06 single point with band energies (16 atoms, 32 k-points, bands at 1 k-point): 95 s on 16 vCPUs (AMD EPYC).", "Our DFT code, r²SCAN single point with band energies (16 atoms, 64 k-points, bands at 4 k-points): 21 s on 4 vCPUs (AMD EPYC).", "Our DFT code, r²SCAN DFPT Γ-point phonons, permittivity and Born charges with their ground state (16 atoms, 36 k-points, further k-points of its own for the field's response): 74 s on 16 vCPUs (AMD EPYC).", "pydefect, finite-size charge corrections, 17 runs: 2 to 4 s each on 4 vCPUs (AMD EPYC), summing to 51 s.", "Its runs, timed or not, include those on the perfect crystal, and any on an element, but not those behind its hull of competing phases."]}}